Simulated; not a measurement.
{"formula": "Sc2Ni3Al5", "space_group": "Cmc2_1", "property": "orbital make-up of the electronic states", "method": {"name": "r²SCAN, with Löwdin's projections of the states", "program": "our DFT code", "known_error": "In our tests on 61 crystals, our DFT code and VASP agreed within 0.05 eV on a centre and 1 point on a share nine times in ten, but another choice of orbitals often changes a share by 10 to 60% of itself, and typically moves a centre by 0.1 eV, or by 0.3 for an early metal's d and 0.7 for a metal's p."}, "notes": ["Our DFT code projects the states on free atoms' orbitals, made orthogonal by Löwdin's method, and our own script averages over energy, so counts and shares are approximate.", "A shell's centre is the mean energy of the middle 80% of its filled states, over all its element's atoms, and its marks are the means around their 10% and 90% points. Its count includes its share of the bonds, so a formally empty shell has one too.", "Energies are from the Fermi level, and states are counted down to −12 eV, or −17 for Sc 3d and Al 3p. A shell may have gaps between its marks, so its centre is a mean and needn't be a level. Weight in a distant band can pull a mark far out, and the centre too.", "Densities of states are of both spins, and are converged to about 5%, except beside narrow peaks and in dips. Those at the Fermi level are averaged over about 0.1 eV, so beside a steep edge they take in its tail.", "The rest of the states lies in shells that aren't named, such as most elements' outer s, or in no orbital, as between the atoms. Most metals' empty p shells aren't projected on, so their neighbours' counts and shares take in part of that weight.", "The d shell of Sc is wide enough to take in part of the neighbours' states, so its weight in the filled states and at the Fermi level can be too high."], "values": {"filled_shells": {"Sc 3d": {"electrons_per_atom": 1.9, "centre_eV": -2.01, "lower_mark_eV": -5.2, "upper_mark_eV": -0.3}, "Ni 3d": {"electrons_per_atom": 8.9, "centre_eV": -2.19, "lower_mark_eV": -3.3, "upper_mark_eV": -1.2}, "Al 3p": {"electrons_per_atom": 2.4, "centre_eV": -3.28, "lower_mark_eV": -7.0, "upper_mark_eV": -0.6}}, "states_at_the_fermi_level_per_eV_per_atom": 0.45, "mean_states_per_eV_per_atom_in_ranges_from_the_fermi_level": {"−1.5 to 0 eV": 0.62, "−0.3 to 0 eV": 0.5, "0 to 0.3 eV": 0.47, "0 to 1.5 eV": 0.37}, "shares_at_the_fermi_level_percent": {"Al 3p": 33, "Sc 3d": 31, "Ni 3d": 22, "the rest": 13}, "states_at_the_fermi_level_per_eV_per_atom_of_its_element": {"Sc 3d": 0.7, "Ni 3d": 0.33, "Al 3p": 0.29}}, "structure": {"cell": {"a": 4.038, "b": 23.881, "c": 6.26}, "sites": [["Sc", "4a", 0, 0.0207, 0], ["Sc", "4a", 0, 0.3259, 0.0595], ["Ni", "4a", 0, 0.1089, 0.7536], ["Ni", "4a", 0, 0.2736, 0.5733], ["Ni", "4a", 0, 0.4541, 0.7807], ["Al", "4a", 0, 0.0972, 0.3662], ["Al", "4a", 0, 0.2074, 0.8635], ["Al", "4a", 0, 0.2126, 0.2746], ["Al", "4a", 0, 0.3734, 0.5267], ["Al", "4a", 0, 0.4453, 0.1731]], "relaxed_in": "r²SCAN", "starting_structure": "a calculated one from the Alexandria database"}, "ground_state": {"method": "r²SCAN", "program": "our DFT code", "energy_above_hull_meV_per_atom": 73, "magnetic_order": "none"}, "notes_on_the_results": {"notes": ["Within 1.5 eV of the Fermi level the density of states, per eV and atom and averaged over about 0.1 eV, is highest (0.73) at −1.25 eV. Within 1.5 eV of the Fermi level it is lowest (0.27) at +1.05 eV."]}, "run_times": {"this_property": ["Our DFT code, r²SCAN single point with density of states (20 atoms, 486 k-points, 3,179-point k-mesh for the density of states): 2.5 min on 16 vCPUs (AMD EPYC)."]}}